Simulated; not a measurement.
{"material": "amorphous Zn₀.₆Al₀.₄O₀.₇₃N₀.₃₁ on 4H-SiC", "family": "amorphous insulators on GaN and silicon carbide", "design": {"channel": "4H-SiC", "host": "Zn", "guest": "Al", "share": 0.4, "nitrogen": 0.3}, "what": "one cell of amorphous Zn₀.₆Al₀.₄O₀.₇₃N₀.₃₁", "formula": "Al28Zn42N22O51", "method": "Quenched from the melt with the learned potential PET-MAD, which also gave the vibrations, and relaxed with its cell in r²SCAN (our DFT code). The gap with vibrations is from one snapshot, so its difference from the gap at rest is noisy. A gap is at Γ. It passes over one filled level for every 20 anions, and up to as many empty ones that are spread over fewer than ten atoms. The optical permittivity is from r²SCAN in VASP.", "check_against_measurements": {"summary": "Barriers for holes were compared with 18 photoemission values from three groups, mostly of simple oxides on GaN. A change of insulator within one group's values was 0.63 eV off, against 1.03 eV for predicting no change, but among the metal oxides alone it was hardly better than predicting no change. Barriers for electrons failed the same check (1.6 eV off, no better than no change), and oxynitrides, the interface's own dipole and the other properties are unchecked.", "properties": {"barrier for holes": {"bar": "missed, with an error in a change of 0.63 eV, where 0.5 was allowed and predicting no change gives 1.03", "least_change_taken_as_resolved": "0.65 eV"}}, "failed": {"barrier for electrons": "an error in a change of 1.63 eV, against a bar of 0.50 and 1.60 for predicting no change"}}, "known_limit": "Against 12 measured cases on GaN and SiC, ten of this method's conduction edges were within about 0.8 eV, as often high as low. MgO's was about 3 eV too low, and that of an oxide of Al and Ti 1.5 eV too high. So a change in the barrier for electrons between insulators was no better than predicting none.", "caveats": ["By our own rule, a cell is partly crystallised if its cations' strongest Bragg peak is over half a perfect crystal's. Glassy ones have 0.15 to 0.4 of it, and some lie between.", "The hybrid's gaps of these glasses can miss those of real films by about 2 eV either way. Silica's is 9.9 eV against a measured 8.9 (Afanas'ev and Stesmans, 2000), and MgO's barriers on GaN are 2.3 eV for holes and 0.1 for electrons, against a measured 1.2 and 2.8 (Supardan and colleagues, 2019)."], "quench_ps": 15.0, "partly_crystallised": false, "density_g_cm3": 4.047, "optical_permittivity_zz": 3.679, "gap_ev": {"r2scan": 2.073, "hse06": 3.056, "dielectric_dependent_pbe0": 3.965, "dielectric_dependent_pbe0_with_vibrations": 3.687}, "cations": {"Al": {"anions_around": 4.036, "median_bond_angstrom": 1.795}, "Zn": {"anions_around": 3.357, "median_bond_angstrom": 1.972}}, "largest_force_left_ev_angstrom": 0.019, "structure_from_learned_potential": {"lattice_angstrom": [[12.38, 0.0, 0.0], [0.0, 12.38, 0.0], [0.0, 0.0, 12.38]], "sites_fractional": [["N", 0.767, 0.149, 0.722], ["O", 0.1345, 0.3916, 0.6247], ["O", 0.2404, 0.5519, 0.0312], ["Al", 0.0996, 0.4989, 0.2566], ["N", 0.5427, 0.9315, 0.3703], ["O", 0.509, 0.9372, 0.6095], ["Al", 0.9404, 0.028, 0.4123], ["O", 0.0326, 0.829, 0.2432], ["O", 0.2476, 0.5574, 0.5182], ["Al", 0.5557, 0.2278, 0.1968], ["N", 0.192, 0.3923, 0.3122], ["N", 0.5795, 0.7059, 0.2407], ["O", 0.5932, 0.3136, 0.096], ["Al", 0.6801, 0.6308, 0.9788], ["O", 0.5848, 0.7377, 0.9911], ["O", 0.7893, 0.8385, 0.8778], ["Al", 0.3335, 0.1283, 0.1519], ["Zn", 0.0373, 0.727, 0.5941], ["Al", 0.2254, 0.8542, 0.5411], ["Zn", 0.4226, 0.8362, 0.3999], ["O", 0.7851, 0.9064, 0.639], ["Zn", 0.179, 0.7587, 0.8233], ["Al", 0.0868, 0.9582, 0.2018], ["Zn", 0.6297, 0.8058, 0.3551], ["Zn", 0.0015, 0.5966, 0.8132], ["N", 0.8302, 0.4977, 0.4802], ["O", 0.1995, 0.6195, 0.2483], ["N", 0.9067, 0.4988, 0.7337], ["Al", 0.8235, 0.8169, 0.5331], ["Al", 0.5098, 0.9883, 0.2393], ["Zn", 0.5825, 0.6073, 0.7153], ["N", 0.3694, 0.7421, 0.1145], ["Al", 0.3104, 0.606, 0.1536], ["N", 0.6054, 0.3116, 0.5522], ["Al", 0.8498, 0.567, 0.6115], ["Al", 0.0468, 0.1285, 0.8195], ["Zn", 0.4839, 0.4331, 0.1077], ["Zn", 0.7031, 0.1195, 0.3371], ["O", 0.3231, 0.7656, 0.6048], ["Zn", 0.6558, 0.99, 0.0552], ["Zn", 0.6192, 0.8264, 0.6048], ["Zn", 0.6904, 0.1859, 0.5974], ["O", 0.8486, 0.4249, 0.0771], ["Al", 0.1227, 0.0804, 0.5818], ["N", 0.3487, 0.1038, 0.001], ["O", 0.282, 0.5283, 0.7995], ["Zn", 0.6744, 0.0668, 0.8035], ["Al", 0.9067, 0.4905, 0.3559], ["Zn", 0.2247, 0.2803, 0.7332], ["O", 0.1941, 0.152, 0.1668], ["Zn", 0.2401, 0.9875, 0.9502], ["N", 0.297, 0.8586, 0.8516], ["O", 0.4112, 0.2398, 0.2016], ["O", 0.4525, 0.1303, 0.472], ["Zn", 0.5009, 0.4548, 0.5016], ["O", 0.0371, 0.5484, 0.3773], ["Zn", 0.0617, 0.7002, 0.1851], ["Al", 0.5253, 0.2503, 0.4381], ["N", 0.4131, 0.5181, 0.2182], ["O", 0.9479, 0.0295, 0.8057], ["O", 0.0036, 0.0538, 0.139], ["Zn", 0.715, 0.6531, 0.2062], ["N", 0.3677, 0.3021, 0.6782], ["Zn", 0.8701, 0.0383, 0.663], ["Zn", 0.1405, 0.2917, 0.2125], ["Zn", 0.3865, 0.4601, 0.7086], ["Zn", 0.4082, 0.8445, 0.7202], ["Al", 0.0898, 0.144, 0.0689], ["Zn", 0.6216, 0.8349, 0.866], ["O", 0.1578, 0.9493, 0.6164], ["O", 0.9776, 0.0812, 0.5395], ["N", 0.0452, 0.2854, 0.077], ["Zn", 0.3496, 0.3888, 0.29], ["Zn", 0.4689, 0.0423, 0.9448], ["Zn", 0.8344, 0.7823, 0.7483], ["Al", 0.9148, 0.3193, 0.1474], ["Zn", 0.8249, 0.2581, 0.8124], ["O", 0.1123, 0.6663, 0.715], ["Zn", 0.71, 0.6073, 0.4471], ["Zn", 0.1682, 0.6424, 0.4067], ["N", 0.0287, 0.5629, 0.1331], ["O", 0.8478, 0.0648, 0.3106], ["O", 0.8308, 0.207, 0.1427], ["Al", 0.8631, 0.0728, 0.1636], ["O", 0.5421, 0.4553, 0.7619], ["O", 0.0602, 0.4769, 0.9164], ["N", 0.6984, 0.757, 0.4834], ["O", 0.8316, 0.5682, 0.2626], ["O", 0.4102, 0.6802, 0.4043], ["O", 0.4556, 0.5661, 0.6032], ["Zn", 0.3025, 0.0562, 0.3847], ["N", 0.399, 0.3934, 0.9741], ["O", 0.6026, 0.0905, 0.1924], ["Zn", 0.3409, 0.7841, 0.9729], ["O", 0.5851, 0.5292, 0.3956], ["Al", 0.5207, 0.7651, 0.1173], ["Al", 0.0395, 0.8506, 0.3848], ["O", 0.555, 0.762, 0.7391], ["Al", 0.0999, 0.579, 0.0052], ["Zn", 0.3166, 0.8819, 0.1747], ["O", 0.1173, 0.0965, 0.9382], ["O", 0.1833, 0.9253, 0.1038], ["O", 0.7126, 0.5297, 0.6539], ["Al", 0.3607, 0.6463, 0.535], ["O", 0.9875, 0.2662, 0.8385], ["O", 0.9561, 0.3847, 0.2703], ["O", 0.2176, 0.1414, 0.4905], ["O", 0.0668, 0.9912, 0.3468], ["O", 0.2959, 0.9093, 0.4337], ["Al", 0.4961, 0.6023, 0.3107], ["Zn", 0.7113, 0.3788, 0.0257], ["N", 0.7959, 0.6639, 0.0682], ["Al", 0.0669, 0.3388, 0.9412], ["O", 0.4143, 0.3427, 0.4306], ["N", 0.8873, 0.7112, 0.6203], ["N", 0.5979, 0.9893, 0.9015], ["O", 0.9115, 0.8855, 0.441], ["Al", 0.2774, 0.4561, 0.9222], ["O", 0.6674, 0.082, 0.4868], ["N", 0.8105, 0.9671, 0.0692], ["O", 0.7151, 0.6112, 0.8445], ["Al", 0.5394, 0.0154, 0.4942], ["Zn", 0.8144, 0.8129, 0.05], ["Zn", 0.3579, 0.2504, 0.9606], ["O", 0.6105, 0.2499, 0.3268], ["N", 0.1198, 0.7712, 0.4735], ["Al", 0.7642, 0.4918, 0.7882], ["O", 0.6132, 0.5128, 0.0195], ["O", 0.5371, 0.9058, 0.1253], ["O", 0.2038, 0.3274, 0.8916], ["Zn", 0.8659, 0.9757, 0.9216], ["Zn", 0.5276, 0.4421, 0.9085], ["Zn", 0.1705, 0.4087, 0.4675], ["Zn", 0.1894, 0.5392, 0.6701], ["Zn", 0.7194, 0.4062, 0.5254], ["Al", 0.8801, 0.5544, 0.1253], ["O", 0.0723, 0.6926, 0.925], ["N", 0.3644, 0.0159, 0.2409], ["O", 0.1256, 0.1573, 0.7055], ["Zn", 0.3339, 0.228, 0.5452], ["Zn", 0.0052, 0.386, 0.707], ["O", 0.744, 0.3743, 0.8655], ["Zn", 0.5216, 0.3159, 0.6836]]}, "structure_after_r2scan": {"lattice_angstrom": [[12.534, -0.233, 0.098], [-0.233, 12.403, -0.143], [0.098, -0.143, 12.215]], "sites_fractional": [["N", 0.769, 0.1522, 0.7179], ["O", 0.1318, 0.3921, 0.6294], ["O", 0.2389, 0.5435, 0.0327], ["Al", 0.0919, 0.4934, 0.2588], ["N", 0.5406, 0.9312, 0.3682], ["O", 0.5114, 0.9387, 0.6123], ["Al", 0.9412, 0.025, 0.4121], ["O", 0.035, 0.8253, 0.241], ["O", 0.2453, 0.5582, 0.5197], ["Al", 0.5579, 0.2267, 0.1959], ["N", 0.1873, 0.3943, 0.3164], ["N", 0.5809, 0.7047, 0.2377], ["O", 0.5933, 0.3119, 0.0927], ["Al", 0.6842, 0.6328, 0.9802], ["O", 0.5888, 0.7344, 0.9912], ["O", 0.7877, 0.8392, 0.88], ["Al", 0.3355, 0.1275, 0.1497], ["Zn", 0.0352, 0.7285, 0.5946], ["Al", 0.2257, 0.8554, 0.5424], ["Zn", 0.4198, 0.8342, 0.3977], ["O", 0.7827, 0.9055, 0.6398], ["Zn", 0.1843, 0.7556, 0.823], ["Al", 0.0863, 0.9556, 0.1988], ["Zn", 0.6286, 0.8084, 0.3562], ["Zn", 0.9993, 0.5987, 0.8156], ["N", 0.8241, 0.4994, 0.4774], ["O", 0.1999, 0.6167, 0.2497], ["N", 0.9032, 0.5002, 0.732], ["Al", 0.8232, 0.8156, 0.5328], ["Al", 0.5081, 0.9876, 0.2373], ["Zn", 0.5849, 0.6098, 0.7141], ["N", 0.3692, 0.7381, 0.1134], ["Al", 0.3098, 0.6013, 0.1548], ["N", 0.5998, 0.3118, 0.5537], ["Al", 0.8481, 0.5675, 0.6106], ["Al", 0.0449, 0.1278, 0.8189], ["Zn", 0.4808, 0.4243, 0.1113], ["Zn", 0.7047, 0.122, 0.3365], ["O", 0.3211, 0.7679, 0.6035], ["Zn", 0.6567, 0.9915, 0.0565], ["Zn", 0.6227, 0.8326, 0.606], ["Zn", 0.6875, 0.1935, 0.5995], ["O", 0.8514, 0.4224, 0.0768], ["Al", 0.1224, 0.079, 0.5803], ["N", 0.3524, 0.1021, 0.9963], ["O", 0.2818, 0.5301, 0.8027], ["Zn", 0.6753, 0.0683, 0.8001], ["Al", 0.9038, 0.4968, 0.3548], ["Zn", 0.2215, 0.2825, 0.7342], ["O", 0.1987, 0.1548, 0.1605], ["Zn", 0.2419, 0.9868, 0.9466], ["N", 0.3023, 0.8578, 0.8507], ["O", 0.4157, 0.239, 0.2008], ["O", 0.4518, 0.1278, 0.4737], ["Zn", 0.4974, 0.4559, 0.5014], ["O", 0.0331, 0.5547, 0.3786], ["Zn", 0.0738, 0.6963, 0.1875], ["Al", 0.5227, 0.2491, 0.4371], ["N", 0.4102, 0.5165, 0.2181], ["O", 0.9423, 0.0307, 0.8046], ["O", 0.0061, 0.0516, 0.14], ["Zn", 0.7161, 0.6525, 0.2069], ["N", 0.3642, 0.3052, 0.68], ["Zn", 0.8678, 0.0405, 0.6609], ["Zn", 0.1443, 0.2898, 0.2129], ["Zn", 0.3855, 0.464, 0.7089], ["Zn", 0.4127, 0.8467, 0.7189], ["Al", 0.0921, 0.1429, 0.0671], ["Zn", 0.6226, 0.8341, 0.8681], ["O", 0.1578, 0.951, 0.617], ["O", 0.9795, 0.0789, 0.5406], ["N", 0.0469, 0.2833, 0.0791], ["Zn", 0.3445, 0.3913, 0.296], ["Zn", 0.4725, 0.0411, 0.9416], ["Zn", 0.8313, 0.7801, 0.7496], ["Al", 0.917, 0.3202, 0.147], ["Zn", 0.8264, 0.2619, 0.8136], ["O", 0.11, 0.6664, 0.7134], ["Zn", 0.7078, 0.6071, 0.4453], ["Zn", 0.1681, 0.6418, 0.4092], ["N", 0.0298, 0.5602, 0.1331], ["O", 0.8483, 0.0641, 0.3151], ["O", 0.8353, 0.2044, 0.1482], ["Al", 0.8674, 0.0721, 0.1673], ["O", 0.5373, 0.4621, 0.7625], ["O", 0.0538, 0.4733, 0.9118], ["N", 0.6977, 0.7572, 0.4816], ["O", 0.831, 0.5704, 0.2612], ["O", 0.4122, 0.6789, 0.4046], ["O", 0.452, 0.5694, 0.6027], ["Zn", 0.3053, 0.0552, 0.3839], ["N", 0.4011, 0.3923, 0.9714], ["O", 0.6027, 0.0907, 0.1908], ["Zn", 0.3415, 0.7822, 0.9717], ["O", 0.5816, 0.5284, 0.3922], ["Al", 0.5204, 0.7627, 0.1162], ["Al", 0.041, 0.8503, 0.3848], ["O", 0.5561, 0.7622, 0.7377], ["Al", 0.1025, 0.5732, 0.0037], ["Zn", 0.3154, 0.8798, 0.1721], ["O", 0.1176, 0.0938, 0.9344], ["O", 0.185, 0.9249, 0.1015], ["O", 0.7113, 0.5286, 0.6539], ["Al", 0.3598, 0.6472, 0.5358], ["O", 0.986, 0.2634, 0.8401], ["O", 0.9579, 0.3917, 0.2697], ["O", 0.2178, 0.14, 0.4874], ["O", 0.0669, 0.9914, 0.3454], ["O", 0.2984, 0.9096, 0.4341], ["Al", 0.4966, 0.6018, 0.3097], ["Zn", 0.7119, 0.3836, 0.0276], ["N", 0.8014, 0.6643, 0.0677], ["Al", 0.0663, 0.3382, 0.942], ["O", 0.4136, 0.3383, 0.4301], ["N", 0.8854, 0.7127, 0.6192], ["N", 0.6013, 0.9892, 0.9016], ["O", 0.9131, 0.8826, 0.4397], ["Al", 0.2816, 0.4524, 0.9226], ["O", 0.6652, 0.0856, 0.4869], ["N", 0.8086, 0.9676, 0.073], ["O", 0.7183, 0.6129, 0.8439], ["Al", 0.538, 0.0165, 0.4947], ["Zn", 0.8159, 0.8144, 0.0528], ["Zn", 0.365, 0.2473, 0.9564], ["O", 0.6122, 0.2504, 0.3271], ["N", 0.1195, 0.7728, 0.4723], ["Al", 0.7617, 0.4919, 0.7874], ["O", 0.6187, 0.5137, 0.0245], ["O", 0.5339, 0.9036, 0.1221], ["O", 0.2009, 0.3292, 0.8928], ["Zn", 0.8612, 0.9792, 0.923], ["Zn", 0.5332, 0.4452, 0.9113], ["Zn", 0.1681, 0.4081, 0.4728], ["Zn", 0.1893, 0.5411, 0.6749], ["Zn", 0.7141, 0.4068, 0.5249], ["Al", 0.8829, 0.5562, 0.1231], ["O", 0.0806, 0.6888, 0.9287], ["N", 0.3654, 0.0165, 0.2379], ["O", 0.1242, 0.1581, 0.7044], ["Zn", 0.3317, 0.2283, 0.5457], ["Zn", 0.0036, 0.391, 0.7143], ["O", 0.7383, 0.3743, 0.8628], ["Zn", 0.5165, 0.3188, 0.6867]]}, "run_times": ["r²SCAN and HSE06 on the channel's crystal in our DFT code (8 atoms): 8 s on 16 vCPUs (Intel Xeon).", "melt, quench and vibrations of the glass with PET-MAD, 6 runs (143 atoms): 1,953 to 4,898 s each on 4 vCPUs (AMD EPYC, Intel Xeon).", "r²SCAN relaxation of the glass in our DFT code, 6 runs (143 atoms): 219 to 388 s each on 16 vCPUs (AMD EPYC, Intel Xeon).", "levels of the glass in our DFT code, once with HSE06 and twice with dielectric-dependent PBE0, 6 runs (143 atoms): 472 to 660 s each on 16 vCPUs (AMD EPYC).", "melt and quench of the insulator on the channel with PET-MAD, 10 runs (311 atoms): 677 to 2,107 s each on 16 vCPUs (AMD EPYC, Intel Xeon).", "r²SCAN relaxation of the stack in our DFT code, 10 runs (407 atoms): 187 to 512 s each on 16 vCPUs (AMD EPYC)."]}